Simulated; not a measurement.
{"step": "HCO* → CH* + O*", "face": "TaSi₂(10-12)", "about": "Part of a network of reactions for the thermal atomic layer deposition of TaSi2 on itself. The slab was cut from the crystal at rev-vdW-DF2's lattice (a = 4.800, c = 6.586 Å), and is 7.6 Å thick, with its lowest 52% of atoms held and Si outermost. In rev-vdW-DF2 it had the lowest surface energy of 24 endings of 6 low-index faces that aren't polar, each in its smallest cell, at chemical potentials midway between those of the film's equilibria with its two neighbouring solids. In rev-vdW-DF2's tests of this slab with Cl, CO and an adatom, a finer k-mesh than the energies' moved an energy of adsorption by up to 0.009 eV (0.6%), a wider cell (where the site was the same) by 0.01 eV (0.7%), and more held layers by 0.06 eV (3.8%), where the percentages are of those energies' mean size.", "method": "Plane-wave PAW DFT in our DFT code. rev-vdW-DF2 made the structures and vibrations, from starts that learned potentials proposed, and r²SCAN+rVV10, optB88-vdW and RPBE are single points on those structures. optB88-vdW is close kin to rev-vdW-DF2, so their agreement shows little, and RPBE has no dispersion, so it binds large fragments too weakly. A star marks what is adsorbed. Each fragment is alone in its cell on a clean face, where a film that grows is crowded and rough. Energies are electronic, with no zero-point energy unless they say so. The slab is Ta27Si60, with its lowest 45 atoms held, in a cell of 1.53 nm² by 22.5 Å, with a dipole correction. Its k-mesh is 2×2 shifted for structures and 3×3 shifted for energies, which are extrapolated from a Gaussian smearing of 0.2 eV. Each energy had a search for lower electronic states. rev-vdW-DF2's also tested for a magnet, and the other methods have spin only where it found one. Wavenumbers are with the slab held still, so by the reduced mass the stretch of a bond to one of its atoms is too low, by up to about half where that atom is much the lighter. Reactants and products are each at their lowest found, and apart, from runs that aren't among those timed here. Atoms count as bonded within 1.22 times the sum of their covalent radii plus 0.1 Å, and hollows of different stacking aren't told apart.", "search": "The learned potential PET-MAD began 18 scans and 40 guesses with the bonds half made, and refined the lowest, which it also tried at 24 other places. Another learned potential climbed from 32 copies of the lowest tops. DFT tried 3 of the lowest paths, and a lower one may exist. Moves between sites and conformers are taken to be faster than the step. One calculator jumped between all these structures, which is the likely cause of any warning on its trajectory's energy.", "known_errors": ["Against 15 barriers of small molecules on Ru, Rh, Ir and NiAl, derived from measurements (three are those of functionals that match molecular beams, one of them RPBE), the mean absolute error was 0.41 eV (46% of the mean size) in rev-vdW-DF2, 0.50 (55%) in r²SCAN+rVV10, 0.35 (39%) in optB88-vdW and 0.16 (18%) in RPBE. On average rev-vdW-DF2 put the 7 from the gas 0.56 eV (77%) too low, the 5 splittings on the surface 0.29 eV (31%) too low and the 3 recombinations 0.28 eV (22%) too high. In rev-vdW-DF2, 29 differences between them of over 0.2 eV (0.87 on average) were 58% off, and 86% had the right sign. So rev-vdW-DF2 missed our pass mark (0.2 eV and 25%, with differences under 50% off and 85% right in sign). RPBE met it. Trends between faces are barely tested. No measured case had a halogen, a precursor or a large ligand, or was on Mo or a silicide.", "A random 162 steps were searched again on PET-MAD alone, about three times as hard and from another seed. In rev-vdW-DF2 its top was over 0.1 eV lower (about 14% of a typical barrier) in 24, and that much higher in 11. Only 10 of the lower ones were converged saddles that lead to the products, and those were at most 0.5 eV lower.", "As a test of the program alone, VASP made r²SCAN+rVV10 single points on the same structures for 1099 steps of smaller fragments without spin. Its barriers differed from our DFT code's by a mean 0.004 eV (0.6% of their mean size), and by at most 0.03."], "outcome": "The top is a saddle that was converged on DFT's forces, with a negative curvature along its mode. DFT relaxations from its two sides gave the structures before and after it. Those could stop at 0.05 eV/Å, so either may be a shelf and no true minimum.", "top_above_the_reactants_eV": {"rev-vdW-DF2": 0.26, "r²SCAN+rVV10": 0.26, "optB88-vdW": 0.2, "RPBE": 0.25, "range": "0.06 eV, 25% of their mean size (0.06 eV without RPBE)"}, "reaction_energy_eV": {"rev-vdW-DF2": -1.88, "r²SCAN+rVV10": -2.02, "optB88-vdW": -2.01, "RPBE": -1.83, "range": "0.19 eV, 10% of their mean size (0.14 eV without RPBE)", "signs": "agree"}, "rates": {"about": "By transition-state theory, at kT/h over the highest in free energy of the top and the two sides, with no tunnelling, diffusion or count of equivalent paths. Where two fragments meet, a constant is per site, and is to be multiplied by both coverages. The adsorbate's atoms vibrate harmonically on a rigid slab, with imaginary modes and those under 50 cm⁻¹ raised to that, which understates the entropy of what is loosely bound.", "°C": [200, 300, 400], "forward": {"rev-vdW-DF2_zero_point_change_to_the_top_eV": -0.05, "rev-vdW-DF2_prefactor_over_the_top_at_300_°C_per_s": "9.4e+12", "log10_rate_constant_per_s": {"rev-vdW-DF2": [10.6, 11.1, 11.4], "r²SCAN+rVV10": [10.6, 11.1, 11.4], "optB88-vdW": [11.3, 11.6, 11.9], "RPBE": [10.7, 11.1, 11.5], "range": [0.7, 0.5, 0.5], "range_without_RPBE": [0.7, 0.5, 0.5]}}, "backward": {"rev-vdW-DF2_zero_point_change_to_the_top_eV": -0.02, "rev-vdW-DF2_prefactor_over_the_top_at_300_°C_per_s": "8.6e+12", "log10_rate_constant_per_s": {"rev-vdW-DF2": [-9.7, -5.7, -2.9], "r²SCAN+rVV10": [-11.2, -7.0, -4.0], "optB88-vdW": [-10.4, -6.3, -3.4], "RPBE": [-9.1, -5.2, -2.5], "range": [2.1, 1.8, 1.5], "range_without_RPBE": [1.5, 1.3, 1.1]}}}, "in_rev-vdW-DF2": {"apart": {"HCO*": "C to 1 Si and 1 Ta; O to 1 Si and 1 Ta", "CH*": "C to 2 Si and 1 Ta", "O*": "O to 1 Si and 2 Ta"}, "along_the_path": {"before": {"eV_against_the_top_on_the_structures_mesh": -0.18, "parting_C1–O3_Å": 1.5, "bonded": "C to 1 Si and 1 Ta; O to 1 Si and 1 Ta"}, "top": {"eV_against_the_top_on_the_structures_mesh": 0.0, "parting_C1–O3_Å": 1.89, "bonded": "C to 1 Si and 1 Ta; O to 1 Si and 1 Ta"}, "after": {"eV_against_the_top_on_the_structures_mesh": -1.43, "parting_C1–O3_Å": 4.1, "bonded": "C to 2 Si and 1 Ta; O to 2 Si and 1 Ta"}}, "at_the_top": {"bonds_to_the_slab_Å": {"C1–Si(s)": [1.86], "C1–Ta(s)": [2.2], "O3–Si(s)": [1.71], "O3–Ta(s)": [2.21]}, "own_bonds_Å": {"C1–H2": 1.09}, "bader_charge_e": -2.14, "bader_charges_e": {"C1": -0.95, "H2": 0.08, "O3": -1.28}, "work_function_eV": {"clean": 4.94, "with_it": 4.84}, "d_band_centre_of_the_bonded_atoms_when_clean_eV": 0.59, "largest_move_of_a_slab_atom_Å": 0.32, "wavenumbers_cm-1": "419i 269 342 460 523 603 747 923 3055", "structure_Å": "C1 0.00 0.00 0.46; H2 -0.16 -0.14 1.54; O3 -1.67 0.82 0.14; Ta(s) 0.33 -1.46 -1.14; Si(s) 1.24 1.14 -0.34; Ta(s) -2.58 -0.29 -1.55; Si(s) -1.61 2.32 -0.68"}}, "notes_on_the_results": {"doubts": ["O* moves an atom of the slab by 0.77 Å, so it doesn't simply lie on the face as that was cut."]}, "run_times": ["a search for a fragment's poses with the learned potential PET-MAD (90 atoms): 199 s on 16 vCPUs (AMD EPYC).", "a search for a step's saddles with the learned potential PET-MAD (90 atoms): 315 s on 16 vCPUs (AMD EPYC).", "rev-vdW-DF2 search for a saddle and its ends in our DFT code, with the learned potential PET-MAD choosing the steps, 2 runs (90 atoms): 498 to 877 s each on 16 vCPUs (AMD EPYC).", "rev-vdW-DF2 relaxation of a slab in our DFT code (87 atoms): 36 s on 16 vCPUs (AMD EPYC).", "rev-vdW-DF2 single point on a slab in our DFT code, with a search for lower electronic states, 3 runs (87 to 90 atoms): 24 to 287 s each on 16 vCPUs (AMD EPYC).", "r²SCAN+rVV10 single point on a slab in our DFT code, with a search for lower electronic states, 2 runs (87 to 90 atoms): 109 to 172 s each on 16 vCPUs (AMD EPYC).", "optB88-vdW single point on a slab in our DFT code, with a search for lower electronic states, 2 runs (87 to 90 atoms): 45 to 70 s each on 16 vCPUs (AMD EPYC).", "RPBE single point on a slab in our DFT code, with a search for lower electronic states, 2 runs (87 to 90 atoms): 39 to 50 s each on 16 vCPUs (AMD EPYC).", "searches for saddles and their ends with a learned potential, and not DFT (90 atoms): 18 s on one shared H100.", "rev-vdW-DF2 force constants of an adsorbate by finite differences in our DFT code (90 atoms): 382 s on 16 vCPUs (AMD EPYC)."]}